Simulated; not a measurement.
{"formula": "Tl2PbTa2O7", "space_group": "I4/mmm", "property": "effective masses", "method": {"name": "r²SCAN without spin–orbit coupling or phonons, as the bare bands' conductivity masses, averaged over each edge's carriers at 300 K", "program": "The DFT code and BoltzTraP2 26.3.1", "known_error": "In our tests against HSE06 with spin–orbit coupling, r²SCAN's mean masses were 8% off for the electrons of 12 semiconductors and 13% off for the holes of nine, which were mostly too light."}, "notes": ["A carrier's mass is the harmonic mean over directions.", "The distance to the next band is the least at one k-point, among the states within 0.1 eV of the edge.", "Spin–orbit coupling on its heavy atoms can change the masses markedly.", "Values are capped at 50 mₑ. A heavier mass is only rough, and the interpolation's noise can make it far too light.", "Coordinates of k are in the reciprocal axes of the conventional cell.", "The remaining notes are on the crystal's structure and ground state.", "The gap in r²SCAN is typically 20 to 30% too narrow, by our tests."], "values": {"electron_mass_mₑ": 0.5, "electron_masses_by_direction_mₑ": {"in the ab plane": 0.33, "along c": "over 50"}, "electron_density_of_states_mass_mₑ": 1.8, "effective_density_of_conduction_states_at_300_K_per_cm3": 5.9e+19, "conduction_bottom_at": "Γ", "distance_to_the_next_conduction_band_eV": 0.0, "hole_mass_mₑ": 0.97, "hole_masses_by_direction_mₑ": {"in the ab plane": 0.79, "along c": 1.8}, "hole_density_of_states_mass_mₑ": 3.0, "effective_density_of_valence_states_at_300_K_per_cm3": 1.3e+20, "valence_top_at": "zone-boundary point k = (0.5, 0, 0.5)", "distance_to_the_next_valence_band_eV": 0.04}, "structure": {"cell": {"a": 3.977, "c": 23.219}, "sites": [["Tl", "4e", 0, 0, 0.1951], ["Pb", "2a", 0, 0, 0], ["Ta", "4e", 0, 0, 0.4081], ["O", "2b", 0, 0, 0.5], ["O", "4e", 0, 0, 0.3281], ["O", "8g", 0, 0.5, 0.0843]], "relaxed_in": "r²SCAN", "starting_structure": "a calculated one, made by putting other elements into a structure from the Materials Project or the Crystallography Open Database and relaxing it with the learned potential PET-OMat"}, "ground_state": {"method": "r²SCAN", "program": "dft", "energy_above_hull_meV_per_atom": 20, "magnetic_order": "none"}, "notes_on_the_results": {"notes": ["Electrons, whose edge lies at Γ: 0.33 mₑ in the ab plane and over 40000 along c, with a harmonic mean of 0.50. Their density-of-states mass, with all bands and valleys, is 1.77 mₑ. Two bands meet at the edge, to within 5 meV."]}, "run_times": {"this_property": ["r²SCAN single point with band energies, 2 runs (12 atoms, 49 k-points): 7 s (bands at 1 k-point) and 9 s (bands at 40 k-points) on 4 vCPUs (Intel Xeon).", "r²SCAN single point with band energies, 5 runs (12 atoms, 49 k-points): from 6 s (bands at 147 k-points) to 17 s (bands at 258 k-points) on 16 vCPUs, summing to 61 s.", "BoltzTraP2, band interpolation and Boltzmann transport (12 atoms, 5 bands, 652 irreducible k-points): 14 s on 4 vCPUs (Intel Xeon).", "Together these used 18 vCPU-minutes."]}}